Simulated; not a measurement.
{"material": "amorphous Si₅₄Ca₂₇La₁₉ oxide", "nominal_atomic_percent": {"Ca": 10.25, "La": 7.21, "O": 62.05, "Si": 20.49}, "how_its_cells_were_made": "The learned potential PET-MAD-S 1.6 cooled 6 melts of about 101 atoms (starting temperature 3600 to 4200 K) at 80 to 93 K/ps, with its pressure corrected to DFT's, to 45% of their starting temperature, and then to 300 K in a few ps. VASP, in r²SCAN+rVV10 without spin, then relaxed each glass's atoms and volume at 0 K. Springs kept the hot anions from pairing. So fast a quench leaves more disorder than a real glass has, and the composition may really crystallise or unmix.", "cell": "Number 3 of 6. One cell's values scatter about the glass's.", "atoms_in_the_cell": {"Ca": 10, "La": 8, "O": 62, "Si": 20}, "structure": {"method": "A learned potential's quench, last relaxed in r²SCAN+rVV10 by our DFT code.", "cubic_cell_side_angstrom": 11.209, "positions_angstrom": {"Ca": [[7.86, 1.94, 0.82], [1.95, 7.37, 2.65], [1.39, 8.16, 7.52], [0.53, 2.37, 2.0], [4.86, 8.16, 5.2], [7.27, 5.09, 10.0], [5.34, 2.7, 8.43], [6.46, 3.93, 5.25], [1.41, 2.83, 7.37], [0.19, 11.14, 5.02]], "La": [[7.51, 10.62, 3.95], [10.34, 5.36, 5.15], [3.57, 10.62, 10.57], [7.6, 8.59, 0.46], [4.25, 1.65, 3.36], [11.12, 0.54, 9.51], [10.95, 5.66, 10.7], [5.01, 5.53, 2.39]], "O": [[8.03, 1.63, 3.12], [6.18, 7.4, 7.32], [4.31, 7.9, 2.98], [10.84, 1.16, 7.01], [5.22, 9.23, 0.76], [2.28, 3.14, 3.35], [2.91, 5.82, 1.39], [8.75, 0.02, 8.01], [8.57, 7.21, 5.17], [2.66, 7.55, 5.64], [0.76, 7.7, 0.76], [6.8, 9.57, 8.88], [10.74, 4.16, 7.04], [6.18, 3.23, 10.55], [3.35, 9.7, 8.43], [8.75, 2.59, 7.85], [8.7, 10.38, 1.84], [6.5, 4.66, 7.6], [4.31, 1.53, 10.1], [3.85, 3.62, 0.53], [5.73, 1.58, 5.44], [8.62, 1.17, 5.55], [2.86, 9.64, 1.83], [6.3, 6.27, 4.37], [0.11, 7.75, 9.47], [9.29, 6.81, 0.71], [10.58, 1.98, 3.94], [5.13, 10.45, 3.16], [6.2, 0.66, 7.87], [10.27, 0.96, 0.61], [5.44, 1.61, 1.31], [3.21, 5.66, 4.12], [8.66, 3.69, 4.79], [1.48, 10.26, 6.63], [2.02, 0.81, 8.54], [4.64, 5.91, 8.93], [7.36, 8.31, 3.02], [2.07, 0.19, 3.7], [9.31, 4.87, 9.18], [5.98, 10.11, 5.86], [1.83, 4.6, 5.65], [6.9, 6.03, 0.99], [3.35, 3.69, 8.21], [2.14, 0.82, 1.12], [7.51, 7.28, 9.6], [9.5, 9.72, 5.19], [7.51, 0.41, 10.32], [0.69, 5.34, 3.41], [2.35, 6.03, 7.6], [0.23, 10.37, 2.18], [2.37, 5.29, 10.12], [3.83, 0.43, 6.66], [4.5, 5.69, 6.28], [8.58, 5.87, 3.06], [10.84, 7.55, 6.18], [8.64, 8.44, 7.42], [10.16, 9.58, 11.12], [11.06, 2.89, 9.24], [1.1, 4.01, 0.64], [1.31, 9.95, 10.41], [5.27, 3.63, 3.48], [8.87, 4.19, 0.89]], "Si": [[5.52, 5.92, 7.53], [2.0, 4.56, 3.96], [1.83, 10.89, 2.21], [7.64, 6.98, 3.86], [2.56, 4.61, 0.42], [4.5, 9.3, 2.21], [2.65, 10.87, 7.54], [7.32, 8.14, 8.28], [10.13, 10.67, 1.19], [0.36, 8.67, 10.76], [2.88, 5.96, 5.9], [9.46, 8.35, 6.01], [9.02, 2.22, 4.25], [5.45, 0.31, 6.4], [3.17, 5.19, 8.72], [4.94, 2.45, 0.05], [9.24, 1.26, 7.04], [7.32, 11.11, 8.85], [9.93, 3.66, 8.34], [8.43, 5.63, 1.43]]}}, "density": {"method": "The volume that VASP's r²SCAN+rVV10 gave after the learned potential's quench.", "known_error": "It was 4% from the measured density (root mean square) in 45 oxide glasses and dense films.", "g_per_cm3": 3.62}, "thermal_conductivity": {"method": "Calculated by the harmonic theory of Allen and Feldman, in r²SCAN+rVV10 without spin, by our plane-wave PAW DFT code. That relaxed the cell's atoms again at its volume, to 0.003 eV/Å, and found its force constants by perturbation theory, at 500 eV and Γ. They were interpolated to 4×4×4 wavevectors, with the long-ranged forces of the Born charges. A mode's diffusivity sums its couplings to the others by the heat flux, and we gave that sum's delta function a Gaussian's standard deviation of 1.2 meV, which is four spacings of the lower half of the modes. The modes have Bose–Einstein statistics, and the structure is frozen at every temperature. Anharmonicity, the long free paths of sound waves, any electrons' heat and a film's interfaces are left out.", "known_error": "It usually reads low, and it failed its check on films. For about 55 bulk oxide glasses at room temperature, it gave a median 0.8 of the measured value, and 0.65 to 1.1 for eight in ten. About a quarter of those were measured as diffusivities, which we multiplied by our own heat capacities. For 19 oxide and nitride films the median was 0.8 too, but that range was 0.5 to 1.6, and it predicted the changes between one laboratory's films no better than assuming none. In–Zn and In–Ga–Zn oxides read 0.45 to 0.75, and no oxide of Hf or Zr could be checked. Other temperatures are nearly unchecked, and the cold values can be much lower still, as Si₃N₄'s was at 100 K.", "at_300_k_w_per_m_k": 0.661, "along_x_y_and_z_at_300_k_w_per_m_k": [0.618, 0.685, 0.68], "by_temperature_w_per_m_k": {"100 K": 0.385, "150 K": 0.501, "200 K": 0.574, "250 K": 0.624, "300 K": 0.661, "400 K": 0.71, "500 K": 0.74, "600 K": 0.76}}, "dielectric_response": {"method": "Perturbation theory in r²SCAN+rVV10 by our DFT code, on a shifted 2×2×2 mesh, with the ions' part from the harmonic modes at Γ. One soft mode can dominate that part in a cell.", "known_error": "These weren't themselves checked against measurements. In 356 oxide cells both constants were a median 2% above those of a method in VASP, whose static constant erred by about 25% against measured oxides. That one was 1.6 to 1.8 times too high for five of nine films with much La or Zr, and only 0.4 to 0.6 of the four highest measured constants, those of Nb₂O₅, SrTa₂O₆, LaLuO₃ and a bismuth borate.", "electronic_dielectric_constant": 2.9, "static_dielectric_constant": 9.86, "mean_born_charges_e": {"Ca": 2.41, "La": 3.93, "O": -1.89, "Si": 3.07}}, "run_times": ["r²SCAN+rVV10 relaxation, perturbation theory with a field and Allen–Feldman sums in our DFT code (100 atoms): 485 s on 16 vCPUs (AMD EPYC)."]}